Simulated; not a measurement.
{"formula": "Fe6ZnAl", "space_group": "Amm2", "property": "magnetic ground state among collinear orders", "method": {"name": "r²SCAN", "program": "dft", "known_error": "On metals of V to Ni other than oxides and halides in our tests, it told rightly whether a magnet has a net moment or is an antiferromagnet in 82 of 96, made strong magnets' net moments 14% too large on average, and gave moments to 13 of 22 that have no magnetic order. Its competing phases and elements may have used any of our builds. Put on one zero, their energies agreed within 0.13 meV per atom in nine of ten, but about one magnetic run in fifty ended in another state."}, "notes": ["The moments are spins alone, and a site's is that within a sphere whose radius is about 0.4 of its atom's shortest bond.", "A label such as Fe1 counts that element's sites, in the structure's order.", "Moments that are too large can reverse the polarisation's sign, as they do in iron.", "r²SCAN puts the magnetic metals Cr, Fe and Co too low in energy beside many of their compounds, so one that has been made can seem unstable, most of all where that element is among its competing phases.", "In our tests r²SCAN made most magnetic metals' net moments too large, a few by over half. A weak moment can be several times too large, and even a large one may not be real."], "caution": "Some of these results are doubtful; see the notes after them.", "values": {"magnetic_order": "ferromagnetic", "kind_of_order_is_decided_in_this_method": true, "net_moment_μB_per_formula_unit": 15.44, "magnetisation_T": 1.84, "site_moments_μB": {"Fe1": 2.68, "Fe2": 2.67, "Fe3": 2.75, "Fe4": 2.76, "Zn": -0.08, "Al": -0.14}, "spin_polarisation_at_fermi_level_percent": -39, "list_of_orders": [{"order": "parallel spins", "energy_meV_per_magnetic_atom": 0}, {"order": "spins opposed in none of the Fe2–Fe4 pairs at 2.47 Å, none of the Fe1–Fe3 pairs at 2.48 Å, none of the Fe2–Fe3 pairs at 2.48 Å and all of the Fe1–Fe3 pairs at 2.58 Å", "energy_meV_per_magnetic_atom": 127}, {"order": "spins opposed in none of the Fe2–Fe4 pairs at 2.47 Å, none of the Fe1–Fe3 pairs at 2.48 Å, half of the Fe2–Fe3 pairs at 2.48 Å and none of the Fe1–Fe3 pairs at 2.58 Å", "energy_meV_per_magnetic_atom": 173}, {"order": "spins opposed in all of the Fe2–Fe4 pairs at 2.47 Å, all of the Fe1–Fe3 pairs at 2.48 Å, none of the Fe2–Fe3 pairs at 2.48 Å and none of the Fe1–Fe3 pairs at 2.58 Å", "energy_meV_per_magnetic_atom": 177}]}, "structure": {"cell": {"a": 4.17, "b": 5.505, "c": 8.499}, "sites": [["Fe", "2a", 0, 0, 0], ["Fe", "2b", 0.5, 0, 0.2763], ["Fe", "4d", 0, 0.2409, 0.2471], ["Fe", "4e", 0.5, 0.2449, 0.0326], ["Zn", "2a", 0, 0, 0.4964], ["Al", "2b", 0.5, 0, 0.785]], "relaxed_in": "r²SCAN", "starting_structure": "a calculated one from the Alexandria database"}, "ground_state": {"method": "r²SCAN", "program": "dft", "energy_above_hull_meV_per_atom": 43}, "notes_on_the_results": {"notes": ["By their coarse meshes of k-points, the list's energies can be several meV off.", "The polarisation is averaged over about 0.1 eV, and is negative since it favours the minority spin.", "This is the lowest state found from 26 collinear starts. The list's distances and energies, per Fe, are from rougher runs with fewer k-points, on the structure relaxed from parallel spins. With the two compared states relaxed and with the full k-points, the best other state lies 85 meV per Fe higher. The list leaves out further states, from +203 up.", "The best other state, which lay at +127 meV per Fe in the rougher runs, has relaxed into a structure that differs from the ground state's by a strain of up to 4.9% and shifts of up to 0.22 Å. A start with parallel spins that is relaxed from there reaches no clearly lower form."]}}